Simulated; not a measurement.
{"formula": "Ti2CoGa3", "space_group": "P6_3/mmc", "property": "plasma frequency and Fermi velocity", "method": {"name": "r²SCAN", "program": "The DFT code and BoltzTraP2 26.3.1", "known_error": "In our tests on 28 metals, its plasma frequencies missed the measured ones by 13% in the median and were mostly too high, most of all in the magnets Fe and FeSn, at 1.7 and 2.6 times the measured."}, "notes": ["BoltzTraP2 interpolated the bands from 259 irreducible k-points. The sums over the Fermi surface are at 300 K, without spin–orbit coupling. The plasma frequency is Drude's, unscreened. All electrons are taken to have one mean free path λ, which isn't calculated. Correlations that make electrons heavier are left out.", "These are the figures of the magnetic order that is given, and can change much with that order.", "The remaining notes are on the crystal's structure and ground state.", "r²SCAN puts the magnetic metals Cr, Fe and Co too low in energy beside many of their compounds, so one that has been made can seem unstable, most of all where that element is among its competing phases.", "r²SCAN can give a metal moments that are too large, or that the real one lacks, and can choose the wrong order."], "values": {"plasma_frequency_eV": 2.54, "rms_fermi_velocity_1e5_m_per_s": 3.04, "resistivity_times_mean_free_path_1e-16_ohm_m2": 24.1, "lowest_plasma_frequency_eV": 2.47, "highest_plasma_frequency_eV": 2.66, "resistivity_times_mean_free_path_along_best_axis_1e-16_ohm_m2": 22.8, "resistivity_times_mean_free_path_along_worst_axis_1e-16_ohm_m2": 24.8, "spin_polarisation_of_current_percent": 29}, "structure": {"cell": {"a": 5.041, "c": 7.834}, "sites": [["Ti", "4f", "1/3", "2/3", 0.0626], ["Co", "2a", 0, 0, 0], ["Ga", "6h", 0.8314, 0.6628, 0.25]], "relaxed_in": "r²SCAN", "starting_structure": "a calculated one from the Alexandria database"}, "ground_state": {"method": "r²SCAN", "program": "dft", "energy_above_hull_meV_per_atom": 52, "magnetic_order": "ferromagnetic"}, "notes_on_the_results": {"notes": ["The plasma frequency is 2.47 eV in the ab plane and 2.66 along c, with a root mean square of 2.54.", "The resistivity times λ is 24.8 × 10⁻¹⁶ Ω m² in the ab plane and 22.8 along c, with a harmonic mean of 24.1.", "The mean plasma frequency is 2.04 eV for the majority spin and 1.51 eV for the minority spin, which add in squares. In these sums the two spins have 0.21 and 0.17 states per eV and atom, with root-mean-square velocities of 3.29 and 2.70 × 10⁵ m/s. With one relaxation time, the current's spin polarisation is 29%, in favour of the majority spin."]}, "run_times": {"this_property": ["r²SCAN single point with band energies, 5 runs (12 atoms, 700 k-points, spin-polarised): from 14 s (bands at 48 k-points) to 35 s (bands at 320 k-points) on 16 vCPUs (AMD EPYC), summing to 1.9 min.", "BoltzTraP2, band interpolation and Boltzmann transport, 3 runs (12 atoms, 13 bands): from 4 s (48 irreducible k-points) to 5 s (259 irreducible k-points) on 4 vCPUs (Intel Xeon), summing to 13 s.", "Together these used 32 vCPU-minutes."]}}